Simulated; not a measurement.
{"formula": "Ca4FeN4", "space_group": "Ibca", "property": "electric field gradients and quadrupole couplings", "method": {"name": "r²SCAN", "program": "dft", "known_error": "In our tests on 74 crystals, none a known magnet or with a U, 83 quadrupole couplings lay typically 10% from the measured ones, but small ones can be far off, and in four salts with nearly degenerate d orbitals Fe's Mössbauer splittings were mostly 1.6 to 3 times too large."}, "notes": ["The gradients are for atoms at rest. Vzz is the tensor's principal value of largest size. A coupling is the size of eQVzz/h, for the isotope's tabulated quadrupole moment Q (Stone, IAEA, INDC(NDS)-0833, 2021). A site's number counts its element's sites in the structure's order.", "The gradients are those of the magnetic state, whose order, uneven filling of the orbitals or slight distortion can give a site a gradient or an asymmetry that the structure's symmetry forbids. Where it makes a site's atoms differ, the largest is given. An NQR line leaves out the hyperfine field of that order, which would split it.", "The remaining notes are on the crystal's structure and ground state.", "r²SCAN can choose the wrong magnetic order, or give one to a crystal that really has none."], "caution": "Some of these results are doubtful; see the notes after them.", "values": {"sites": {"Ca1": {"Vzz_1e21_V_per_m2": 5.42, "asymmetry": 0.08, "isotope": "43Ca", "quadrupole_coupling_size_MHz": 5.35, "highest_NQR_line_MHz": 1.15}, "Ca2": {"Vzz_1e21_V_per_m2": -3.5, "asymmetry": 0.3, "isotope": "43Ca", "quadrupole_coupling_size_MHz": 3.45, "highest_NQR_line_MHz": 0.732}, "Ca3": {"Vzz_1e21_V_per_m2": 4.86, "asymmetry": 0.24, "isotope": "43Ca", "quadrupole_coupling_size_MHz": 4.79, "highest_NQR_line_MHz": 1.02}, "Fe": {"Vzz_1e21_V_per_m2": -4.66, "asymmetry": 0.43}, "N1": {"Vzz_1e21_V_per_m2": 1.56, "asymmetry": 0.95, "Vzz_axis": "at 90° to its shortest bond (to Ca)", "isotope": "14N", "quadrupole_coupling_size_MHz": 0.772, "highest_NQR_line_MHz": 0.763}, "N2": {"Vzz_1e21_V_per_m2": 1.43, "asymmetry": 0.4, "Vzz_axis": "along c (towards a neighbouring Fe)", "isotope": "14N", "quadrupole_coupling_size_MHz": 0.709, "highest_NQR_line_MHz": 0.603}, "N3": {"Vzz_1e21_V_per_m2": 1.4, "asymmetry": 0.59, "Vzz_axis": "at 81° to its shortest bond (to Fe)", "isotope": "14N", "quadrupole_coupling_size_MHz": 0.69, "highest_NQR_line_MHz": 0.619}}}, "structure": {"cell": {"a": 6.826, "b": 6.938, "c": 22.241}, "sites": [["Ca", "8d", 0.25, 0.0021, 0], ["Ca", "8e", 0, 0.25, 0.1107], ["Ca", "16f", 0.1711, 0.1022, 0.3067], ["Fe", "8e", 0, 0.25, 0.4217], ["N", "8e", 0, 0.25, 0.2205], ["N", "8e", 0, 0.25, 0.4992], ["N", "16f", 0.1501, 0.1, 0.8826]], "relaxed_in": "r²SCAN", "starting_structure": "a calculated one from the Open Quantum Materials Database"}, "ground_state": {"method": "r²SCAN", "program": "dft", "energy_above_hull_meV_per_atom": 0, "magnetic_order": "antiferromagnetic"}, "notes_on_the_results": {"notes": ["By Löwdin's projections, N1's p orbital along the axis of Vzz holds 1.41 electrons, and the two across it 1.46 each on average; N2's p orbital along the axis of Vzz holds 1.34 electrons, and the two across it 1.46 each on average; N3's p orbital along the axis of Vzz holds 1.39 electrons, and the two across it 1.41 each on average. These counts move charge from anions to cations, so they compare only between sites with like neighbours, and to about 0.03 electron. In our tests an imbalance of under 0.2 electron followed the gradient poorly.", "Where the asymmetry is near 1, Vzz's sign and axis say little.", "The remaining notes are on the crystal's structure and ground state.", "Without a U, the gap in r²SCAN of a compound with moments on an open d shell can be several times too narrow."]}, "run_times": {"this_property": ["r²SCAN single point with electric field gradients (36 atoms, 72 k-points, spin-polarised): 67 s on 16 vCPUs (AMD EPYC).", "r²SCAN single point (36 atoms, 72 k-points, spin-polarised): 92 s on 16 vCPUs (AMD EPYC).", "Together these used 42 vCPU-minutes."]}}